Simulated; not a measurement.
{"formula": "LaCuHf2N4", "space_group": "Cmcm", "property": "point defect", "of": {"defect": "La vacancy"}, "method": {"name": "r²SCAN supercell at one k-point, searched from several starting structures in PBEsol, corrected for its size, and set against HSE06's band edges", "program": "VASP 6.6.1, with our DFT code for the band edges and the permittivity, and pydefect 0.10.1 for the correction"}, "notes": ["Charges from +1 to −3 were calculated, in a supercell of 80 atoms whose images lie 9.9 Å apart. There, at one mean-value k-point, away from Γ, VASP relaxed 23 defect structures with PBEsol, and then, with r²SCAN, the best at each charge that the defect held. A relaxation stops, often at its first step in the second functional, once it is predicted to gain under 4 meV more in the first or 8 meV in the second, and that gain is counted. One that runs out of steps may have up to 50 meV left. The size correction (after Kumagai and Oba) uses a static permittivity of 37 to 90 by axis, from our DFT code's perturbation theory with r²SCAN. That functional gives this crystal a direct gap of only 0.50 eV, so the permittivity is a rough one, from a coarse k-mesh that avoids the points of high symmetry.", "At a charge of −1 or above, the vacancy's holes can bond the anions around it in many ways. So further starting structures brought those anions together, or moved one towards the empty site. The most promising new structures, if any, were also relaxed in r²SCAN, and count where it finds them clearly lower. A still lower one isn't ruled out."], "caution": "Some of these results are doubtful; see the notes after them.", "structure": {"cell": {"a": 3.302, "b": 10.955, "c": 11.208}, "sites": [["La", "4c", 0, 0.1028, 0.25], ["Cu", "4c", 0, 0.8375, 0.25], ["Hf", "8f", 0, 0.3657, 0.0556], ["N", "4a", 0, 0, 0], ["N", "4c", 0, 0.4417, 0.25], ["N", "8f", 0, 0.2634, 0.6051]], "relaxed_in": "r²SCAN", "starting_structure": "a calculated one from the Alexandria database"}, "values": {"host_band_gap_eV": 1.01, "stable_charges": null, "transition_levels": [{"charges": "-1/-2", "above_valence_band_eV": null, "below_conduction_band_eV": null}, {"charges": "-2/-3", "above_valence_band_eV": 0.67, "below_conduction_band_eV": 0.34}], "formation_energy_with_fermi_level_at_valence_band_top_eV": {"+1": 3.76, "-1": null, "-2": 4.32, "-3": 4.99}, "formation_energy_with_fermi_level_in_mid_gap_eV": 3.31, "growth_for_these_energies": {"chemical_potentials_from_elements_at_0_K_eV": {"La": -2.98}, "in_equilibrium_with": ["the phases into which the crystal would decompose, in its place", "solid LaN₂ from OQMD", "solid LaN from our own calculations"]}, "unpaired_electrons": {"-2": 1, "-3": 0}}, "ground_state": {"method": "r²SCAN", "program": "our DFT code", "energy_above_hull_meV_per_atom": 38, "magnetic_order": "none"}, "notes_on_the_results": {"notes": ["Aligned by the mean electrostatic potential, HSE06's valence-band top lies 0.56 eV below r²SCAN's, and its conduction-band bottom level with r²SCAN's, whose gap is 0.45 eV with the supercell's settings. These values leave out spin–orbit coupling, which hardly changes the ground state's gap. Unless it is said below, a deep level stays put while those edges move, so its depth changes by that edge's shift.", "At a charge of −3, its 6 nearest N (at first 2.42 to 2.74 Å away) move about 0.1 Å outwards, and its nearest Cu (at first 2.91 Å away) moves by under 0.05 Å on average. At a charge of −2, with one unpaired electron, its 6 nearest N (at first 2.42 to 2.74 Å away) move about 0.1 Å outwards, and its nearest Cu (at first 2.91 Å away) moves about 0.15 Å inwards. At a charge of +1, one N atom nearby moves 1.6 Å towards the site, and then has 1 N at 1.16 Å, while one other N atom moves 1.3 Å towards the site.", "By these energies the crystal can't form from N₂ at 1000 K and 1 bar (−1.03 eV for N), so, of the growths that its competing phases allow, the one that needs the least of that gas is taken, whether or not it is the best. These energies put the crystal 38 meV per atom above its competing phases of other formulas, so it is taken as level with them, which narrows the chemical potentials' range or fixes them.", "The following capture's numbers are only for information, and aren't settled, since its level may in truth be shallow. At a charge of −3 the defect can capture a hole from the valence-band top, which frees 0.67 eV. Its luminescence isn't settled, since with the atoms held the charge of −2 didn't stay on the defect, so these numbers are only for information. The atoms then move, by 2.0 amu^½ Å in mass-weighted distance, and give 0.25 eV to phonons, so the emission peaks at 0.42 eV. Of that relaxation, 0.09 eV is the correction for the cell's size, mostly for the ions' polarisation beyond it. The motion and its forces are only those within the cell. By the forces that set off that motion, the phonons' mean energy is 36 meV, and so the Huang–Rhys factor is 7.1. That makes the band 0.22 eV wide at half its height in the cold, and 0.29 eV at 300 K. The two states' parabolas cross 0.17 eV up, which is the classical barrier to capture without light. Any error in HSE06's gap passes into these energies.", "These further numbers aren't settled. By r²SCAN's own states, at +1, 0, −1, −2 and −3, (−1/−2) lies 0.72 eV inside the valence band, (+1/−2) lies 0.19 eV above the valence-band top and the metastable (0/−1) lies 0.47 eV above the valence-band top. A carrier in a wide orbital is counted from its band edge there, and moves with it from r²SCAN to HSE06. The energy of so spread a hole depends on the cell. At its one k-point, the perfect crystal's highest filled level lies 0.27 eV below the valence-band top.", "Whether a charge more positive than −1 is stable isn't known, since that turns on an energy that this method can't give.", "These numbers aren't settled, and are only for information. The charges that came out stable are +1, −2 and −3. With the Fermi level at the valence-band top, the formation energy came out at 4.31 eV or less at a charge of −1. A bound isn't a run's energy, but that of the next charge with a weakly bound carrier added. Counted from the valence-band top, the runs put the level (+1/−2) at 0.19 eV.", "The depth of the level (−2/−3) is nearly all the valence-band top's move to HSE06's and the size correction, so it may in truth be shallow. Only the nearest neighbours are listed, so longer bonds may be left out.", "The remaining notes are on the crystal's structure and ground state.", "In r²SCAN, a gap as narrow as this crystal's is often half the real one, or less."], "on_the_method": {"known_error": "This sort of defect wasn't checked systematically, but donors' levels deeper than 0.1 eV were 0.4 eV from measured ones on average, and anion vacancies' 0.6 eV; formation energies were 0.5 eV off for Schottky and Frenkel pairs, nearly all in halides, and a like calculation of neutral oxygen vacancies was 0.8 eV off."}}, "run_times": {"this_property": ["Our DFT code, r²SCAN single point (16 atoms, 48 k-points): 12 s on 4 vCPUs (AMD EPYC).", "Our DFT code, HSE06 single point with band energies (16 atoms, 96 k-points, bands at 2 k-points): 3.9 min on 16 vCPUs (AMD EPYC).", "Our DFT code, r²SCAN single point with band energies (16 atoms, 96 k-points, bands at 4 k-points): 17 s on 4 vCPUs (AMD EPYC).", "Our DFT code, r²SCAN DFPT permittivity and Born charges with their ground state (16 atoms, 40 k-points): 3.6 min on 16 vCPUs (AMD EPYC).", "Our DFT code, r²SCAN DFPT Γ-point phonons with their ground state (16 atoms, 40 k-points): 23 min on 16 vCPUs (AMD EPYC).", "pydefect, finite-size charge corrections, 34 runs: 2 to 6 s each on 4 vCPUs, summing to 94 s.", "Its runs, timed or not, include those on the perfect crystal, and any on an element, but not those behind its hull of competing phases."]}}